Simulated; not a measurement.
{"property": "binding of a point defect to a dislocation", "host": "SiC", "host_structure": "4H", "dislocation": "Frank partial of vacancy type", "burgers_vector": "1/4[0001], 2.52 Å long", "line": "⟨11-20⟩", "fault_plane": "(0001)", "core": "Si core", "form": "a bonding that a classical potential proposed, split or spread over 6 Å", "defect": "C in place of Si", "series": ["Substitutes for Si, and its vacancy, at the Frank partial of vacancy type (Si core) in 4H-SiC, by defect", "C in place of Si at the dislocations of 4H-SiC, by dislocation"], "definition": "The defect's energy in the perfect crystal less that at its best place found at the core, each over the same cell without it, so that a positive value means attraction. The defect is defined by the atoms added and removed, and may take any shape. The main value has the Fermi level at the middle of each method's own gap, and on each side the charge that HSE06 makes stable there, among those found. The cores' own bands keep their filling.", "cell": "A periodic cell of 720 atoms, 12.3 Å long along the line, has two straight dislocations of opposite sign, joined by a ribbon of Frank stacking fault. Each lies 16 Å from the nearest other, and the cell was strained to cancel its mean stress, except along the line. The two cores are chemically unlike. One dislocation takes the defect.", "method": "Plane-wave PAW DFT in our DFT code, at 0 K, with no vibrations or spin–orbit coupling. Every run has a cutoff of 330 eV (the middle of its fade, and below the program's default for many elements) and Gaussian smearing of 0.01 eV. r²SCAN relaxed the structures, at its own lattice. The values in HSE06 and a dielectric-dependent r²SCAN hybrid (15.1% exact exchange, which is 1/ε∞ in r²SCAN) are single points on those. Each supercell's energy follows our DFT code's search for lower electronic states, magnetic ones included. The reference is a perfect supercell of 768 atoms with the same length along the line. Forces are under 0.02 eV/Å, at the k-point (¼, ¼, ¼). Charged cells have Kumagai and Oba's correction, with r²SCAN's static permittivity (a mean of 10.0), and the two cells are aligned by the potential at the atoms farthest from the cores. A charge counts only where our own test finds its carriers bound to the defect, and not spread through the cell or along a core. A carrier that only a hybrid's own relaxation would trap is missed.", "search": "At the core the learned potential PET-MAD made 58 relaxations, from unlike sites and from random leaps. At each charge of the main search another learned potential relaxed 38 starts. DFT relaxed 28 structures: the lowest of those and some sites picked for their strain or bonding, and at other charges its own lowest and some with a bond opened. The perfect crystal was searched likewise, with 8 in DFT.", "known_errors": "This kind of calculation missed its small check against measurements. In Si, r²SCAN binds neutral O 44% and neutral B 90% more strongly than measured, and neutral Au 53% more weakly, though measurements average over sites. A weaker check of sites, mostly against images of nitride alloys, passed with 9 of 10: in eight cases in GaN, AlN and diamond (four from one experiment) r²SCAN puts the solute on the observed side of the core, as its size alone would, and in GaN it picks the dislocation that gathers more Al, but not the one that gathers more Mg. Binding energies in other hosts, and the charge levels, are unchecked. In 15 repeats, a cell with 1.8 times the atoms changed r²SCAN's binding by 0.025 eV (3%) on average, and by up to 0.08 eV (20%) for a charged dopant in GaAs. In 5, a longer line changed it by 0.016 eV (1%) on average. In 29 random cases, two searches from different seeds, one twice as wide and neither with exchanges of atoms, gave main values within 0.05 eV in 25. For a vacancy and an interstitial in SiC they differed by 0.6 and 0.7 eV (19 and 66%). In 6 cases the energy at some charge differed by over 0.1 eV, so the other charges and the levels are less sure. On 67 bindings in 14 semiconductors, r²SCAN in VASP differed by 0.024 eV (2%) on average, and at most by 0.18 eV (43%), for Cu in InP. That leaves out five in which VASP ended in another spin state, and those in which it gave no value. In 58 tests of r²SCAN, PBEsol and RPBE on small cells, these settings gave forces within 0.5% of those at 600 eV with the default cores.", "charge": {"at_the_core": 0, "in_the_perfect_crystal": 0}, "binding_energy_eV": {"r²SCAN": 1.75, "HSE06": 1.7, "dielectric-dependent r²SCAN hybrid": 1.79}, "agreement": "All find attraction. They span 0.09 eV, or 5% of their mean size.", "by_charge": {"+2": {"r²SCAN at the core": "3 C at 1.49–1.50 Å, 0.0 μB", "r²SCAN in the perfect crystal": "leaves holes in a band"}, "+1": {"r²SCAN at the core": "3 C at 1.48–1.51 Å, 1.0 μB", "r²SCAN in the perfect crystal": "not calculated"}, "0": {"r²SCAN at the core": "3 C + 1 Si at 1.65–1.99 Å, 0.0 μB", "r²SCAN in the perfect crystal": "4 C at 1.67–1.68 Å, 0.0 μB", "binding_eV": {"r²SCAN": 1.75, "HSE06": 1.7}}, "−1": {"r²SCAN at the core": "3 C at 1.54 Å, 1.0 μB, but not stable while the clean core is neutral, so the core itself may hold these carriers", "r²SCAN in the perfect crystal": "not calculated"}, "−2": {"r²SCAN at the core": "3 C at 1.58–1.59 Å, 0.0 μB, but not stable while the clean core is neutral, so the core itself may hold these carriers", "r²SCAN in the perfect crystal": "leaves electrons in a band"}}, "charge_levels": {"about": "Transitions between the charges that count, in eV above the perfect crystal's valence edge, so with no shallow, hydrogen-like ones. HSE06 has only the charges that r²SCAN makes stable in or near its gap, at the core or in the crystal. The core's are given only within the window in which the clean core stays neutral, as judged by the clean array's bands and by opening a bond to trap two carriers.", "r²SCAN": {"crystal's_gap": 2.61, "in_the_perfect_crystal": "none found", "window": [0.57, 1.74], "at_the_core": {"+2/+1": 0.74, "+1/0": 0.81}, "binding_eV_with_the_Fermi_level_at_the_window's_ends": [2.15, 1.75]}, "HSE06": {"crystal's_gap": 3.14, "in_the_perfect_crystal": "none found", "window": [0.59, 2.27], "at_the_core": {"+2/0": 1.11}, "binding_eV_with_the_Fermi_level_at_the_window's_ends": [2.74, 1.7]}}, "by_place": {"about": "r²SCAN's binding at each unlike place that it relaxed, with the charge 0 there and in the perfect crystal. The crystal has hexagonal and cubic sites, and the reference is the lower, so a place of the other sort includes their difference.", "columns": ["x from the core's middle (Å)", "y", "the clean site's volume (% over the crystal's)", "nearest atoms", "binding (eV)"], "rows": [[0.1, -2.7, 15.4, "3 C + 1 Si at 1.65–1.99 Å", 1.75], [-1.0, -0.9, 12.9, "3 C + 1 Si at 1.63–1.99 Å", 1.31], [-3.6, 2.0, 13.7, "3 C at 1.49–1.51 Å", 1.21], [-3.3, 1.9, 13.7, "3 C at 1.58–1.64 Å", 1.11], [-0.3, 1.6, 11.2, "3 C at 1.49–1.52 Å", 1.06], [-1.4, -5.4, -5.7, "4 C at 1.58–1.71 Å", 0.81], [-8.4, -8.2, 0.4, "4 C at 1.66–1.69 Å", 0.07, "between the dislocations"]]}, "structures_in_r²SCAN": {"about": "Of the main states. Atoms are given in Å from the guest, with z along the line, and at the core y normal to (0001). The crystal's nearest neighbours are 1.89 Å apart. A Löwdin charge depends on its basis, and suits only a comparison of the two places.", "clean_core": {"period_ang": 3.08, "in_6.16_ang_of_line": {"rings_of_3_4_5_or_7_atoms": {"5": 6, "7": 10}, "atoms_without_their_four_usual_neighbours": {"Si bonded to 3 C and 1 Si": 8}}, "shortest_and_longest_bonds_ang": {"Si–C": [1.82, 2.07], "Si–Si": [2.26, 2.51]}, "least_and_greatest_bond_angle_deg": [85, 136]}, "at_the_core": {"ang_from_the_core's_middle": 2.7, "side": "level with its middle", "clean_site's_Voronoi_volume_percent_over_the_crystal's": 15.4, "clean_site's_neighbours": {"C": 3, "Si": 1}, "electron's_potential_energy_at_the_clean_site_over_the_far_atoms'_eV": 0.52, "nearest_atoms": "3 C + 1 Si at 1.65–1.99 Å", "ang_off_its_site": 0.09, "host_atoms_that_moved_over_0.3_bonds": 0, "Lowdin_charge_e": -0.16, "moment_added_to_the_cell_muB": 0.0, "atoms": ["C 0.00 0.00 0.00", "C -1.42 -0.83 0.01", "C 0.92 -0.30 1.35", "C 0.92 -0.30 -1.36", "Si -1.06 1.69 -0.05", "Si -2.39 -0.34 -1.53", "Si -2.38 -0.34 1.54", "Si 1.07 -2.25 -1.50", "Si 1.07 -2.25 1.51", "Si 0.06 0.01 -3.03", "Si 0.06 0.01 3.03", "C -2.20 1.54 1.50", "Si -1.51 -2.69 0.01", "C -2.20 1.54 -1.54", "Si 2.68 0.67 1.47", "Si 2.68 0.67 -1.52", "C -0.12 3.34 -0.24"]}, "in_the_perfect_crystal": {"nearest_atoms": "4 C at 1.67–1.68 Å", "ang_off_its_site": 0.01, "host_atoms_that_moved_over_0.3_bonds": 0, "Lowdin_charge_e": 0.11, "moment_added_to_the_cell_muB": 0.0, "relaxation_volume_from_the_cell's_pressure_ang3": -9.8, "atoms": ["C 0.00 0.00 0.00", "C -1.57 -0.56 0.00", "C 0.79 -0.56 -1.37", "C 0.79 -0.56 1.37", "C 0.00 1.68 0.00", "Si -2.61 0.00 -1.52", "Si -2.61 0.00 1.52", "Si 2.62 0.00 -1.50", "Si -0.88 2.46 -1.52", "Si 2.62 0.00 1.50", "Si -0.88 2.46 1.52", "Si 1.76 2.46 0.00", "Si -0.01 0.00 -3.03", "Si -0.01 0.00 3.03", "Si -1.73 -2.49 0.00", "Si 0.87 -2.49 -1.50", "Si 0.87 -2.49 1.50", "C 0.00 -3.18 0.00"]}}, "run_times": ["r²SCAN relaxation of the host alone in the dipole's cell, with a search for lower electronic states, in our DFT code (720 atoms): 504 s on 16 vCPUs (AMD EPYC).", "a search of a defect's sites and shapes, with the learned potential PET-MAD, 2 runs (720 to 768 atoms): 239 to 296 s each on 16 vCPUs (AMD EPYC).", "r²SCAN relaxation of the defect in the dipole's cell, with a search for lower electronic states, in our DFT code, 28 runs (720 atoms): 23 to 58 s each on one H100.", "relaxations with a learned potential, and not DFT, 8 runs (720 to 768 atoms): 4 to 15 s each on one shared H100.", "HSE06 single point of the defect in the dipole's cell, with a search for lower electronic states, in our DFT code, 5 runs (720 atoms): 41 to 47 s each on one H100.", "HSE06 single point of the host alone in the dipole's cell, with a search for lower electronic states, in our DFT code (720 atoms): 39 s on one H200.", "r²SCAN relaxation of carriers that the clean core traps, in the dipole's cell, with a search for lower electronic states, in our DFT code, 2 runs (720 atoms): 547 to 781 s each on 16 vCPUs (AMD EPYC).", "HSE06 single point of carriers that the clean core traps, in the dipole's cell, with a search for lower electronic states, in our DFT code (720 atoms): 39 s on one H200.", "dielectric-dependent r²SCAN hybrid single point of the defect in the dipole's cell, with a search for lower electronic states, in our DFT code (720 atoms): 57 s on one H100.", "dielectric-dependent r²SCAN hybrid single point of the host alone in the dipole's cell, with a search for lower electronic states, in our DFT code (720 atoms): 57 s on one H200.", "r²SCAN relaxation of the host alone in the perfect supercell, with a search for lower electronic states, in our DFT code (768 atoms): 617 s on 16 vCPUs (AMD EPYC).", "r²SCAN relaxation of the defect in the perfect supercell, with a search for lower electronic states, in our DFT code, 8 runs (768 atoms): 25 to 32 s each on one H100.", "HSE06 single point of the defect in the perfect supercell, with a search for lower electronic states, in our DFT code (768 atoms): 46 s on one H100.", "HSE06 single point of the host alone in the perfect supercell, with a search for lower electronic states, in our DFT code (768 atoms): 44 s on one H200.", "dielectric-dependent r²SCAN hybrid single point of the defect in the perfect supercell, with a search for lower electronic states, in our DFT code (768 atoms): 65 s on one H100.", "dielectric-dependent r²SCAN hybrid single point of the host alone in the perfect supercell, with a search for lower electronic states, in our DFT code (768 atoms): 69 s on one H200."]}